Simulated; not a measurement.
{"formula": "MgGaAlO4", "space_group": "P4_122", "property": "lattice thermal conductivity", "of": {"temperature_K": 600}, "method": {"name": "the phonons' Boltzmann equation with three-phonon, four-phonon and isotope scattering, and wave-like tunnelling between branches, on forces from r²SCAN", "program": "The DFT code, phono3py 4.13 and FourPhonon 1.3, with our own scripts for the force constants", "known_error": "In our test of r²SCAN near 300 K on 44 crystals that are bonded in three dimensions, it lay typically 13% above single crystals' measured values and 50% above polycrystals', and one in ten was off by a factor of 2."}, "notes": ["The conductivity is a mean over directions, for the perfect lattice as it is at 0 K, whether or not that survives to this temperature.", "The force constants were fitted to the forces in 50 randomly displaced supercells, with Born charges found by perturbation theory with r²SCAN.", "The strongest bonds set the cubic forces' share, which says little of a loosely held atom.", "The carriers' medians are weighted by the heat that each mode carries, and that of the free path needn't be the product of the other two. These medians follow whichever modes still carry the heat, so more scattering can raise them.", "Branches are counted from the lowest at each wavevector.", "The phonons' mesh has 245 wavevectors, and a listed mode's share of the heat is that of all its equivalent wavevectors together. The modes nearest Γ also stand for the longer waves that the mesh misses, so their shares, and those of the lowest frequencies, depend on the mesh.", "Tunnelling between branches is in the conductivity, and is left out of the shares of the heat and of the medians.", "The crystal is taken as perfectly ordered, and any mixing of its elements on one kind of site, as in a solid solution, would usually lower the conductivity, and greatly if their masses differ widely.", "An element's sites are numbered in the order in which the structure lists them.", "Wavevectors q are in the reciprocal axes of the conventional cell.", "The remaining notes are on the crystal's structure and ground state.", "The gap in r²SCAN is typically 20 to 30% too narrow, by our tests."], "caution": "The crystal's structure or ground state is in some doubt; see the notes after the results.", "structure": {"cell": {"a": 5.774, "c": 8.158}, "sites": [["Mg", "4a", 0, 0.2442, 0], ["Ga", "4b", 0.5, 0.2418, 0], ["Al", "4c", 0.2535, 0.2535, 0.375], ["O", "8d", 0.0036, 0.2579, 0.7477], ["O", "8d", 0.2579, 0.4927, 0.9932]], "relaxed_in": "r²SCAN", "starting_structure": "a calculated one from the Open Quantum Materials Database"}, "values": {"conductivity_W_per_m_K": 12, "conductivity_by_axis_W_per_m_K": {"a": 11, "b": 11, "c": 12}, "isotopically_pure_conductivity_W_per_m_K": 12, "conductivity_in_100_nm_grains_W_per_m_K": 6.6, "conductivity_by_axis_within_one_100_nm_grain_W_per_m_K": {"a": 6.3, "b": 6.3, "c": 7.0}, "frequency_below_which_heat_is_carried_in_100_nm_grains_cm-1": {"50%": 106, "90%": 300}, "percent_of_heat_by_the_lowest_three_branches_in_100_nm_grains": 76, "lattice_thermal_diffusivity_mm2_per_s": 3.1, "isochoric_heat_capacity_MJ_per_m3_K": 3.85, "heat_carriers": {"median_free_path_nm": 87, "median_speed_km_per_s": 5.2, "median_lifetime_ps": 13, "percent_of_heat_capacity_that_carries_half_the_heat": 0.26}, "frequency_below_which_heat_is_carried_cm-1": {"50%": 88, "90%": 157}, "percent_of_heat_by_frequency_cm-1": {"0 to 50": 21, "50 to 100": 40, "100 to 150": 27, "150 to 200": 4, "200 to 250": 2, "250 to 300": 2, "300 to 350": 1, "over 350": 4}, "percent_of_heat_by_branch": {"1": 22, "2": 42, "3": 23, "4": 2, "5": 1, "6": 0, "7 to 84": 9}, "modes_that_carry_the_most_heat": [{"branch": 2, "at": "q = (1/7, 0, 0)", "equivalent_wavevectors": 4, "frequency_cm-1": 46, "speed_km_per_s": 5.5, "lifetime_ps": 78, "percent_of_heat": 10.1}, {"branch": 3, "at": "q = (1/7, 0, 0)", "equivalent_wavevectors": 4, "frequency_cm-1": 74, "speed_km_per_s": 8.7, "lifetime_ps": 20, "percent_of_heat": 6.6}, {"branch": 3, "at": "q = (1/7, 0, 1/5)", "equivalent_wavevectors": 8, "frequency_cm-1": 106, "speed_km_per_s": 8.6, "lifetime_ps": 12, "percent_of_heat": 6.5}, {"branch": 2, "at": "q = (0, 0, 1/5)", "equivalent_wavevectors": 2, "frequency_cm-1": 47, "speed_km_per_s": 5.4, "lifetime_ps": 83, "percent_of_heat": 5.1}, {"branch": 1, "at": "q = (0, 0, 1/5)", "equivalent_wavevectors": 2, "frequency_cm-1": 44, "speed_km_per_s": 5.5, "lifetime_ps": 68, "percent_of_heat": 4.5}, {"branch": 2, "at": "q = (1/7, 1/7, 0)", "equivalent_wavevectors": 4, "frequency_cm-1": 65, "speed_km_per_s": 5.2, "lifetime_ps": 42, "percent_of_heat": 4.2}, {"branch": 2, "at": "q = (1/7, 1/7, 1/5)", "equivalent_wavevectors": 8, "frequency_cm-1": 78, "speed_km_per_s": 5.3, "lifetime_ps": 22, "percent_of_heat": 4.1}, {"branch": 1, "at": "q = (1/7, 1/7, 0)", "equivalent_wavevectors": 4, "frequency_cm-1": 64, "speed_km_per_s": 5.3, "lifetime_ps": 36, "percent_of_heat": 3.7}], "heat_capacity_weighted_anharmonic_linewidth_percent_of_frequency": 2.0, "cubic_forces_at_classical_thermal_displacements_percent_of_harmonic": 20, "four_phonon_percent_of_heat_carrying_phonons_scattering": 4, "tunnelling_percent_of_conductivity": 9}, "ground_state": {"method": "r²SCAN", "program": "dft", "energy_above_hull_meV_per_atom": 55, "magnetic_order": "none"}, "notes_on_the_results": {"notes": ["The conductivity would be 4% higher without four-phonon scattering, and unchanged in the relaxation-time approximation.", "Our own correction for the longest sound waves, which phono3py's mesh samples poorly, gives 20% of the conductivity.", "The grains' walls are taken to scatter every phonon. The conductivity in grains includes 1.1 W/(m K) of tunnelling, which was calculated again with the walls' scattering added to the modes' widths. The values by axis within one grain include tunnelling.", "Tunnelling isn't calculated again for the mean values without four-phonon scattering and with one isotope of each element, but is held at 1.1 W/(m K).", "By the fitted force constants, the lowest optical mode at Γ is 156 cm⁻¹, moving the atoms mostly perpendicular to c, with 82% of its kinetic energy on Ga; and the lowest mode of the waves that double the cell, at Z, is 107 cm⁻¹, moving the atoms mostly perpendicular to c, with 48% of its kinetic energy on Ga, 29% on O (15% on O1 and 14% on O2), 13% on Al and 11% on Mg. A mode can be low because its atoms are heavy, so these shares needn't show which atom is held most loosely.", "A separate calculation of its harmonic spectrum, by frozen waves, found no imaginary mode at its own wavevectors.", "The remaining notes are on the crystal's structure and ground state.", "The crystal lies 55 meV per atom above another structure of this formula, one from OQMD in space group P4_122 too but with its atoms arranged differently."]}, "run_times": {"this_property": ["Drawing of randomly displaced supercells: 3 s on 4 vCPUs (Intel Xeon).", "r²SCAN single point, 54 runs: from 6 s (84 atoms, 6 k-points) to 54 s (140 atoms, 6 k-points) on 16 vCPUs, summing to 14 min.", "r²SCAN DFPT permittivity and Born charges with their ground state (28 atoms, 36 k-points, further k-points of its own for the field's response): 13 s on 16 vCPUs (Intel Xeon).", "phono3py and FourPhonon, phonon Boltzmann transport with three-phonon scattering and randomly sampled four-phonon processes, after a fit of force constants to given forces (28 atoms, 245 three-phonon q-points): 5.7 min on 16 vCPUs (AMD EPYC).", "Together these used 5.3 vCPU-hours."]}}